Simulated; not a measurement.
{"formula": "AgC2N3", "space_group": "P3_121", "property": "band gap under pressure", "method": {"name": "r²SCAN+rVV10, from cells of slightly less and more volume with the shape and atoms relaxed, at 0 K", "program": "dft", "known_error": "In our tests of r²SCAN on nine mostly stiff crystals without moments, the gap's dE/d ln V was on average 1.0 eV from the measured one and its dE/dP 7 meV per GPa, though a soft crystal's error per GPa can be many times that."}, "notes": ["Its molecules, chains or layers are only weakly bound to one another, so the modulus, and any slope per GPa, is rough.", "The remaining notes are on the crystal's structure and ground state.", "The gap in r²SCAN+rVV10 is typically 20 to 30% too narrow, by our tests."], "values": {"gap_slope_with_pressure_meV_per_GPa": -144, "gap_slope_with_log_volume_eV": 3.02, "least_direct_gap_slope_with_log_volume_eV": 3.02, "hydrostatic_bulk_modulus_GPa": 21.0}, "structure": {"cell": {"a": 3.415, "c": 23.801}, "sites": [["Ag", "3a", 0.3314, 0, "1/3"], ["C", "6c", 0.0746, 0.4921, 0.214], ["N", "3b", 0.2867, 0, "5/6"], ["N", "6c", 0.1433, 0.6336, 0.2598]], "relaxed_in": "r²SCAN+rVV10", "starting_structure": "a calculated one from the Materials Project"}, "ground_state": {"method": "r²SCAN+rVV10", "program": "dft", "energy_above_hull_meV_per_atom": 411, "band_gap_eV": 3.48, "magnetic_order": "none"}, "notes_on_the_results": {"notes": ["With 2% less and more volume (steps of 0.02 in ln V), and the shape and atoms relaxed, the pressure changes by +0.45 and −0.39 GPa, which is a bulk modulus of 21.0 GPa. Each 1% of volume changes a by 0.46% and c by 0.09%.", "The r²SCAN+rVV10 gap changes by −62 meV when squeezed and by +59 meV when stretched, so dE/d ln V is 3.02 eV and dE/dP is −143.9 meV per GPa.", "The gap stays direct, so the least direct gap has nearly the same slope."]}, "run_times": {"this_property": ["r²SCAN+rVV10 relaxation in a fixed cell, 7 runs (18 atoms, 225 k-points): from 8 s (1 step) to 59 s (10 steps) on 16 vCPUs, summing to 4.0 min.", "r²SCAN+rVV10 single point with band energies, 2 runs (18 atoms, 49 k-points, bands at 27 k-points): 40 to 41 s each on 4 vCPUs (Intel Xeon).", "r²SCAN+rVV10 single point with band energies (18 atoms, 49 k-points, bands at 27 k-points): 8 s on 16 vCPUs (Intel Xeon).", "Together these used 72 vCPU-minutes."]}}